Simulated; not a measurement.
{"material": "amorphous SiO₂/largely crystalline HfO₂ with an oxide layer of 75% Tb and 25% Mg", "family": "dipole layers between amorphous silica and largely crystalline hafnia", "design": {"dopant": "Tb", "codopant": "Mg", "share": 25}, "added_cations_1e14_per_cm2": {"Mg": 1.81, "Tb": 5.44}, "method": "Learned potentials made this structure. NEP89 quenched the two films, and PET-MAD relaxed them, and then, with every mass set to 25 u, melted the middle of the stack at 5000 K, held it at 3200 K for 4.5 ps, cooled it to 1400 K in 9 ps and then to 100 K, and relaxed it. r²SCAN in our DFT code at 500 eV (PAW, Γ point, dipole correction) then relaxed it for up to 12 steps, towards 0.12 eV/Å. Atoms tagged 0 stayed where the potentials put them, and those tagged 2 moved as one body. The undoped stacks' and crystalline oxides' values were calculated beforehand in our DFT code, with the same PAW files. A threshold shift is the vacuum step of a blank, which is the same stack with a layer of HfO₂, less this stack's. The learned potential is poor for open 4f shells, so it melted Y in place of Tb, and only the DFT relaxation tells the two apart. There Tb is trivalent, with its 4f electrons held in the core, so their levels are left out of the gap.", "check_against_measurements": "This method missed its check: for six elements, differences between mean shifts were 0.32 V off, where 0.25 was allowed and predicting no change gives 0.44. That supports a large change's direction, and not its size. The other quantities are unchecked. No measured shift was compared for Tb.", "limits": "There is no silicon channel, gate metal or fixed charge, and the layer was put at the interface by hand. The potentials have no explicit long-range electrostatics. PET-MAD's energies favour large dipoles more than r²SCAN's do, so it probably exaggerates differences between layers. The slab's free faces can set its gap. The melt's height is fixed by an assumed volume for each oxide, which the added thickness mostly repeats.", "note": "This is one small glass. Its step scatters from glass to glass by 0.6 to 1.2 V, depending on the layer, so only the mean of many is a prediction. A state's shares are as our DFT code divides it among the atoms, and another division would give other shares.", "caution": "Some of these results are doubtful; see the notes after them.", "zero_of_the_shifts": "The blank only adds HfO₂ to HfO₂, which should shift nothing, yet its vacuum step lies 0.26 ± 0.05 V from that of the stack with no layer, for an unknown cause. So the zero of these shifts is unsure by about that much, and those from the blank were mostly more negative than the measured ones.", "threshold_shift_of_all_cells_V": {"mean": -0.389, "standard_error": 0.071, "cells": 128, "mean_from_the_stack_with_no_layer": -0.124}, "r2SCAN": {"vacuum_step_hafnia_less_silica_eV": -0.933, "slab_gap_eV": 3.762, "highest_filled_state_shares": {"Si": 0.0, "O": 0.94, "Hf": 0.05, "Tb": 0.0, "Mg": 0.0}, "lowest_empty_state_shares": {"Si": 0.0, "O": 0.43, "Hf": 0.56, "Tb": 0.0, "Mg": 0.0}, "threshold_shift_V": -0.227, "largest_force_left_eV_per_angstrom": 0.091, "dopants": {"Mg": {"effective_coordination_number": 4.93, "oxygen_bond_angstrom": 2.043, "share_of_its_oxygens_on_Si": 0.36, "share_of_its_oxygens_on_Hf": 0.73}, "Tb": {"effective_coordination_number": 5.7, "oxygen_bond_angstrom": 2.287, "share_of_its_oxygens_on_Si": 0.46, "share_of_its_oxygens_on_Hf": 0.65}}, "Si_O_Si_bridges": 42, "oxygens_on_one_Si": 12, "O_O_bonds": 0}, "structure_from_the_learned_potentials": {"cell_angstrom": [10.5, 10.5, 29.0], "elements": "Si Si O O Si O Si O Si Si O O O O O O Si O O Si O O Si O O O O O Si O O O O Si O O Si Si O O Si O Si Si O O Si Si O O O O O O Si O O O O O O O Si O O Si O Si Si O O Si O O O O O O Hf O Hf O O O Hf O O O O O O O Hf O O Hf O O O Hf O Hf Hf Hf Hf O Hf O Hf Hf O Hf O O O O O Hf O O Hf Hf O O Hf Hf O O O O O O O O O Hf Hf O O O Hf O Hf Hf O O O O Tb O Mg Mg Tb Tb O Tb O O Tb O Tb O O", "tags": "0101000011100001110111100100111111100110000111000101011000111001111011102221111221112111112212221111212212212112212121122121211112111222112111121111111111111111111", "positions_angstrom": [[4.026, 0.804, 6.13], [9.205, 3.987, 10.596], [7.85, 9.579, 5.284], [6.498, 7.188, 10.219], [6.425, 9.243, 6.042], [7.815, 1.216, 8.498], [9.622, 6.257, 5.959], [5.628, 2.714, 8.777], [1.97, 9.514, 13.846], [2.555, 2.641, 10.708], [2.238, 4.991, 13.877], [0.784, 2.546, 5.439], [5.471, 4.987, 5.49], [0.204, 5.222, 5.259], [9.85, 6.064, 7.578], [4.201, 6.996, 8.907], [7.067, 2.317, 9.44], [2.041, 9.837, 9.463], [6.724, 6.075, 7.551], [5.832, 6.488, 8.961], [10.438, 4.296, 9.626], [3.277, 3.771, 9.842], [1.748, 3.482, 13.465], [9.876, 7.841, 5.612], [8.093, 5.905, 5.45], [5.215, 3.119, 15.543], [2.8, 4.302, 5.378], [1.184, 4.244, 7.452], [8.693, 6.307, 12.716], [8.652, 0.098, 12.224], [3.396, 5.818, 11.209], [1.882, 1.777, 9.529], [8.381, 3.629, 15.612], [4.62, 3.917, 9.029], [5.572, 5.013, 9.715], [3.598, 0.368, 7.663], [8.024, 10.09, 8.407], [2.929, 6.701, 9.937], [7.29, 5.644, 13.194], [4.524, 2.376, 5.974], [1.084, 0.961, 5.742], [5.212, 10.276, 5.658], [9.383, 9.387, 5.854], [8.948, 9.255, 11.318], [9.312, 2.617, 11.472], [3.769, 1.907, 11.474], [1.238, 4.073, 5.84], [2.177, 0.593, 8.452], [4.113, 4.438, 7.631], [6.922, 1.693, 10.944], [6.049, 7.687, 5.643], [2.35, 7.895, 10.948], [2.629, 0.649, 5.262], [8.205, 9.469, 9.895], [8.107, 1.647, 12.073], [6.734, 9.429, 7.644], [9.28, 9.691, 7.459], [1.032, 0.646, 7.33], [7.936, 3.689, 9.609], [1.563, 3.232, 11.854], [0.025, 9.183, 11.018], [10.432, 10.447, 5.161], [4.257, 4.004, 6.074], [7.792, 2.24, 13.535], [9.171, 5.34, 11.505], [1.624, 9.338, 10.938], [2.118, 10.112, 12.301], [0.467, 5.274, 8.472], [4.451, 2.345, 12.884], [8.601, 7.909, 12.229], [1.609, 6.263, 9.081], [6.55, 6.152, 5.957], [5.618, 9.827, 23.027], [8.084, 8.408, 21.685], [3.068, 9.951, 23.141], [9.273, 9.534, 18.56], [4.478, 7.368, 13.192], [0.253, 1.219, 21.086], [9.886, 1.07, 19.022], [0.091, 9.978, 23.184], [9.92, 1.404, 22.831], [8.576, 7.667, 16.778], [0.368, 8.312, 21.159], [4.655, 2.681, 19.114], [9.687, 4.741, 22.698], [8.634, 10.039, 15.512], [6.039, 9.283, 15.33], [8.311, 6.525, 19.836], [3.06, 1.117, 16.945], [0.336, 4.777, 21.076], [3.18, 6.608, 23.068], [8.108, 4.556, 21.514], [6.156, 1.271, 18.991], [0.684, 3.067, 22.977], [8.553, 6.434, 23.158], [6.84, 10.012, 21.458], [9.629, 6.316, 14.042], [1.433, 0.095, 19.225], [5.568, 5.022, 21.032], [2.992, 1.425, 18.872], [5.648, 1.352, 21.222], [9.704, 7.495, 18.467], [4.323, 8.29, 22.579], [2.013, 3.063, 21.452], [7.369, 9.342, 16.978], [2.836, 8.317, 21.165], [1.724, 10.014, 21.534], [9.593, 5.431, 17.876], [4.375, 1.104, 22.831], [6.722, 3.928, 14.518], [5.86, 8.014, 17.47], [9.745, 8.083, 22.736], [0.493, 6.494, 23.04], [5.545, 8.175, 20.944], [2.913, 4.855, 21.224], [1.514, 4.927, 16.807], [5.901, 1.794, 23.839], [4.922, 4.681, 19.082], [3.843, 4.816, 17.444], [8.77, 3.014, 23.54], [7.049, 6.382, 21.641], [8.499, 4.493, 19.276], [8.159, 0.924, 22.11], [2.018, 3.074, 19.448], [4.442, 4.991, 22.733], [4.791, 8.528, 19.01], [1.175, 6.512, 19.252], [4.363, 0.031, 19.266], [0.679, 7.837, 16.897], [3.599, 3.068, 22.902], [6.709, 9.812, 19.4], [4.034, 6.585, 19.177], [3.118, 2.657, 13.928], [5.672, 6.82, 23.015], [2.853, 1.199, 21.31], [1.806, 6.518, 21.47], [3.733, 4.634, 15.511], [9.926, 3.129, 18.982], [6.131, 4.347, 23.519], [7.97, 1.757, 19.537], [2.509, 6.663, 17.674], [6.456, 0.762, 17.103], [4.857, 7.693, 15.068], [6.96, 2.861, 22.6], [5.306, 3.753, 12.806], [0.783, 10.276, 14.728], [1.352, 8.021, 13.694], [6.735, 4.364, 18.464], [9.907, 8.341, 15.027], [10.427, 1.166, 17.122], [2.571, 6.727, 12.828], [0.844, 4.46, 18.694], [1.576, 9.965, 16.936], [4.826, 0.717, 15.515], [3.256, 6.715, 15.746], [5.517, 5.969, 11.853], [0.454, 3.11, 14.351], [3.286, 9.517, 14.832], [10.174, 4.904, 15.713], [5.482, 5.622, 15.094], [9.472, 1.518, 15.163], [3.102, 8.609, 17.83], [5.232, 1.13, 13.494]]}, "structure_after_r2SCAN": {"cell_angstrom": [10.5, 10.5, 29.0], "elements": "Si Si O O Si O Si O Si Si O O O O O O Si O O Si O O Si O O O O O Si O O O O Si O O Si Si O O Si O Si Si O O Si Si O O O O O O Si O O O O O O O Si O O Si O Si Si O O Si O O O O O O Hf O Hf O O O Hf O O O O O O O Hf O O Hf O O O Hf O Hf Hf Hf Hf O Hf O Hf Hf O Hf O O O O O Hf O O Hf Hf O O Hf Hf O O O O O O O O O Hf Hf O O O Hf O Hf Hf O O O O Tb O Mg Mg Tb Tb O Tb O O Tb O Tb O O", "tags": "0101000011100001110111100100111111100110000111000101011000111001111011102221111221112111112212221111212212212112212121122121211112111222112111121111111111111111111", "positions_angstrom": [[4.026, 0.804, 6.13], [9.197, 4.011, 10.539], [7.85, 9.579, 5.284], [6.533, 7.206, 10.173], [6.425, 9.243, 6.042], [7.815, 1.216, 8.498], [9.622, 6.257, 5.959], [5.628, 2.714, 8.777], [2.056, 9.623, 13.713], [2.582, 2.666, 10.654], [2.235, 5.039, 13.777], [0.784, 2.546, 5.439], [5.471, 4.987, 5.49], [0.204, 5.222, 5.259], [9.85, 6.064, 7.578], [4.212, 6.992, 8.881], [7.071, 2.328, 9.419], [2.02, 9.805, 9.396], [6.724, 6.075, 7.551], [5.839, 6.49, 8.946], [10.464, 4.268, 9.608], [3.248, 3.82, 9.787], [1.82, 3.512, 13.372], [9.876, 7.841, 5.612], [8.093, 5.905, 5.45], [5.314, 3.178, 15.43], [2.8, 4.302, 5.378], [1.184, 4.244, 7.452], [8.774, 6.352, 12.627], [8.681, 0.152, 12.198], [3.442, 5.838, 11.199], [1.894, 1.766, 9.523], [8.523, 3.72, 15.514], [4.63, 3.928, 9.026], [5.585, 5.021, 9.709], [3.598, 0.368, 7.663], [8.024, 10.09, 8.407], [2.945, 6.697, 9.921], [7.407, 5.687, 13.176], [4.524, 2.376, 5.974], [1.084, 0.961, 5.742], [5.212, 10.276, 5.658], [9.383, 9.387, 5.854], [8.972, 9.304, 11.304], [9.299, 2.679, 11.462], [3.843, 1.979, 11.374], [1.238, 4.073, 5.84], [2.177, 0.593, 8.452], [4.113, 4.438, 7.631], [6.926, 1.726, 10.928], [6.049, 7.687, 5.643], [2.366, 7.902, 10.91], [2.629, 0.649, 5.262], [8.218, 9.483, 9.89], [8.108, 1.687, 12.05], [6.734, 9.429, 7.644], [9.28, 9.691, 7.459], [1.032, 0.646, 7.33], [7.945, 3.699, 9.544], [1.579, 3.232, 11.79], [0.048, 9.221, 11.021], [10.432, 10.447, 5.161], [4.257, 4.004, 6.074], [7.797, 2.272, 13.513], [9.146, 5.413, 11.363], [1.646, 9.344, 10.884], [2.208, 10.197, 12.167], [0.467, 5.274, 8.472], [4.559, 2.406, 12.766], [8.622, 7.963, 12.212], [1.611, 6.26, 9.083], [6.55, 6.152, 5.957], [5.863, 9.896, 22.804], [8.329, 8.477, 21.461], [3.314, 10.02, 22.917], [9.486, 9.576, 18.398], [4.554, 7.501, 13.084], [0.499, 1.3, 20.87], [10.1, 1.115, 18.857], [0.336, 10.047, 22.96], [10.165, 1.473, 22.607], [8.736, 7.706, 16.631], [0.609, 8.376, 20.938], [4.853, 2.753, 18.912], [9.932, 4.81, 22.474], [8.739, 10.061, 15.389], [6.131, 9.318, 15.254], [8.527, 6.582, 19.629], [3.214, 1.229, 16.756], [0.586, 4.842, 20.86], [3.425, 6.677, 22.844], [8.353, 4.625, 21.29], [6.364, 1.35, 18.766], [0.929, 3.136, 22.753], [8.798, 6.502, 22.935], [7.085, 10.081, 21.234], [9.807, 6.345, 13.866], [1.664, 0.135, 19.029], [5.82, 5.081, 20.817], [3.196, 1.494, 18.672], [5.893, 1.421, 20.998], [9.922, 7.55, 18.287], [4.568, 8.359, 22.355], [2.258, 3.132, 21.228], [7.523, 9.366, 16.871], [3.081, 8.386, 20.941], [1.97, 10.083, 21.31], [9.811, 5.484, 17.687], [4.62, 1.173, 22.608], [6.839, 3.996, 14.46], [6.058, 7.969, 17.338], [9.99, 8.152, 22.512], [0.738, 6.562, 22.816], [5.786, 8.257, 20.732], [3.158, 4.924, 21.0], [1.754, 4.91, 16.635], [6.146, 1.863, 23.616], [5.107, 4.747, 18.9], [4.075, 4.979, 17.263], [9.016, 3.082, 23.316], [7.294, 6.451, 21.417], [8.69, 4.549, 19.063], [8.404, 0.992, 21.886], [2.23, 3.147, 19.232], [4.688, 5.06, 22.509], [4.972, 8.573, 18.824], [1.366, 6.572, 19.055], [4.586, 0.099, 19.019], [0.854, 7.878, 16.713], [3.844, 3.137, 22.678], [6.914, 9.863, 19.141], [4.185, 6.662, 19.048], [3.235, 2.761, 13.817], [5.917, 6.889, 22.791], [3.098, 1.268, 21.086], [2.052, 6.587, 21.246], [3.782, 4.661, 15.365], [10.113, 3.178, 18.815], [6.376, 4.416, 23.295], [8.178, 1.765, 19.359], [2.695, 6.728, 17.496], [6.708, 0.866, 16.89], [4.944, 7.736, 14.962], [7.205, 2.93, 22.376], [5.432, 3.792, 12.696], [0.85, 10.374, 14.563], [1.459, 8.127, 13.573], [6.916, 4.412, 18.278], [10.026, 8.388, 14.873], [10.602, 1.218, 16.965], [2.645, 6.789, 12.8], [1.032, 4.511, 18.523], [1.759, 10.033, 16.721], [4.99, 0.772, 15.385], [3.299, 6.765, 15.52], [5.586, 6.019, 11.846], [0.56, 3.106, 14.278], [3.342, 9.643, 14.728], [10.367, 4.95, 15.54], [5.521, 5.68, 14.898], [9.547, 1.555, 15.066], [3.34, 8.659, 17.562], [5.3, 1.148, 13.335]]}, "notes_on_the_results": {"known_limit": "Where our DFT code holds a lanthanide's 4f shell in the core, it uses pslibrary's PAW files with an added f projector. That projector was set by agreement with VASP, so a repeat in VASP isn't wholly independent. "}, "run_times": ["melt and quench of 2 cells with the learned potential PET-MAD, 64 runs (163 atoms): 2,876 to 5,284 s each on 4 vCPUs (AMD EPYC, Intel Xeon).", "r²SCAN relaxation in our DFT code, 128 runs (163 atoms): 132 to 1,214 s each on 16 vCPUs (AMD EPYC, Intel Xeon).", "HSE06 single point in our DFT code, 4 runs (163 atoms): 536 to 1,090 s each on 16 vCPUs (AMD EPYC, Intel Xeon)."]}